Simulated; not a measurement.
{"formula": "FeIr5", "space_group": "P-62m", "property": "Bader charges", "method": {"name": "r²SCAN, with Bader's analysis of the density", "program": "our DFT code", "known_error": "In our tests on over 100 crystals, our DFT code's and VASP's mean charges of an element differed by 0.01 e in the median, and by about 0.3 e at most, in perchlorates, where our DFT code's match a calculation with all the electrons."}, "notes": ["A Bader charge is not an oxidation state: in a salt it's usually smaller, and in an alloy it also counts how the atoms share the space.", "Our own script averages the atoms' charges, and gives any maximum of the density on a bond between two like atoms of a non-metal or metalloid to those atoms.", "Electrons between the atoms, as in an electride, count as an atom's unless the density has a maximum there.", "The values leave out spin–orbit coupling.", "The remaining notes are on the crystal's structure and ground state.", "r²SCAN puts the magnetic metals Cr, Fe and Co too low in energy beside many of their compounds, so one that has been made can seem unstable, most of all where that element is among its competing phases.", "r²SCAN can give a metal moments that are too large, or that the real one lacks, and can choose the wrong order."], "caution": "The crystal's structure or ground state is in some doubt; see the notes after the results.", "values": {"mean_charges_e": {"Fe": 0.86, "Ir": -0.17}, "mean_basin_volumes_Å3": {"Fe": 9.2, "Ir": 14.9}}, "structure": {"cell": {"a": 4.71, "c": 4.357}, "sites": [["Fe", "1a", 0, 0, 0], ["Ir", "2c", "1/3", "2/3", 0], ["Ir", "3g", 0.3333, 0, 0.5]], "relaxed_in": "r²SCAN", "starting_structure": "a calculated one from the Alexandria database"}, "ground_state": {"method": "r²SCAN", "program": "our DFT code", "energy_above_hull_meV_per_atom": 69, "magnetic_order": "antiferromagnetic"}, "notes_on_the_results": {"notes": ["The remaining notes are on the crystal's structure and ground state.", "Another structure of this formula, one from Alexandria in space group Cmmm, lies 47 meV per atom below the crystal."]}, "run_times": {"this_property": ["Our DFT code, r²SCAN single point with Bader charges (12 atoms, 726 k-points, spin-polarised): 35 s on 16 vCPUs (AMD EPYC)."]}}